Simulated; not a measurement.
{"material": "amorphous Ge₃₇Sb₅Se₅₈", "family": "infrared chalcogenide glasses", "design": {"base": "Se", "second": "Sb", "second_percent": 5, "third": "Ge", "third_percent": 37, "fourth": null, "fourth_percent": 0}, "nominal_atomic_percent": {"Ge": 37.0, "Sb": 5.0, "Se": 58.0}, "method": "One cell of this glass, which learned potentials quenched from the melt and DFT then relaxed. One cell's values scatter about the glass's. The melts were cooled under a load, which was chosen to bring six trial glasses near their measured densities. So fast a quench leaves more disorder than a real glass has, and the composition may really crystallise or unmix. VASP then calculated the cells in r²SCAN+rVV10 at one k-point, without spin. A cell counts as relaxed if no force is over 0.15 eV/Å. A learned potential proposes how the ions follow a strain or a field, and directions in which it slides are pinned. That can leave one cell's modulus a fifth too high. The moduli are Voigt's averages, an upper bound. Neighbours are counted within 0.4 Å of the sum of their covalent radii but not across four-membered rings, and their means are over the atoms. The mean bond length averages each kind of bond's median. The formation energy is from the elements' crystals and molecules, whose runs had their own cutoff and k-meshes, with no correction. The electrons' responses are plain r²SCAN's. The spectrum is of independent electrons on a finer mesh, with the empty bands raised by HSE06's shift. Tauc's line is fitted where α is 100,000 to 400,000 per cm. The index is at 1550 nm, from that spectrum alone. The index leaves out the defects' absorption, below the Tauc gap or under 0.25 eV in r²SCAN. A nearly gapless cell's index can be a fifth from the others'.", "check_against_measurements": {"summary": "Against measurements on chalcogenide films and glasses, this method's mean error, and its root-mean-square error in a change, were: density 3% low and 4% (32 cases, and 1 with no value); Young's modulus 14% low and 20% (32 cases); index 7% high and 11% (18 cases); dielectric constant κ 4% high and 24% (8 cases, and 2 with no value); Tauc gap 22% low and 29% (27 cases). Over amorphous materials of all sorts, they were 1% high and 2% for 50 bond lengths, and 1% high and 13% for 53 coordination numbers. Between like materials the Tauc gap did no better than predicting no change. There were too few cases to judge dielectric constant κ. No formation energy or thermal conductivity was compared.", "properties": {"density": {"bar": "met", "least_change_taken_as_resolved": "10%"}, "Young's modulus": {"bar": "missed, with an error in a change of 20%, against a bar of 13% and 44% for predicting no change", "least_change_taken_as_resolved": "22%"}, "refractive index": {"bar": "missed, with an error in a change of 11%, against a bar of 3.5% and 22% for predicting no change", "least_change_taken_as_resolved": "13%"}, "mean bond length": {"bar": "missed, with an error in a change of 2.7% among films, against a bar of 2% and 22% for predicting no change", "least_change_taken_as_resolved": "4%"}, "mean coordination number": {"bar": "missed, with an error in a change of 13% (15% among films), against a bar of 10% and 69% for predicting no change", "least_change_taken_as_resolved": "17%"}}, "failed": {"Tauc gap, between like materials": "an error in a change of 29%, against a bar of 9% and 24% for predicting no change"}}, "atoms_in_the_cell": {"Ge": 37, "Sb": 6, "Se": 58}, "density_g_per_cm3": 4.67, "youngs_modulus_gpa": 27.93, "mean_coordination": 2.792, "mean_bond_length_angstrom": 2.447, "formation_energy_ev_per_atom": -0.167, "static_dielectric_constant": 13.78, "refractive_index": 2.998, "tauc_gap_ev": 1.249, "bulk_modulus_gpa": 19.422, "shear_modulus_gpa": 11.081, "electronic_dielectric_constant": 8.436, "hse06_gap_between_levels_at_gamma_ev": 1.158, "failures": [], "structure_from_the_learned_potential": {"cubic_cell_side_angstrom": 14.178, "positions_angstrom": {"Ge": [[13.015, 4.439, 4.447], [13.003, 7.611, 13.034], [12.276, 14.077, 3.134], [3.115, 5.391, 10.01], [10.325, 10.099, 6.202], [0.462, 13.51, 6.044], [5.294, 5.071, 12.329], [6.261, 11.331, 5.705], [4.454, 6.757, 6.505], [10.078, 5.232, 3.724], [8.703, 13.851, 7.883], [2.267, 14.166, 12.623], [4.427, 2.685, 0.483], [9.669, 12.2, 9.581], [13.092, 3.059, 12.275], [0.761, 11.385, 2.604], [14.026, 4.803, 7.962], [13.435, 0.098, 0.193], [11.914, 7.637, 8.484], [6.357, 0.388, 1.294], [5.937, 2.636, 7.067], [1.475, 7.838, 1.789], [9.718, 9.099, 13.562], [8.069, 2.348, 9.638], [12.086, 8.412, 10.837], [13.723, 0.207, 9.372], [0.813, 2.583, 7.37], [8.217, 0.128, 5.47], [8.351, 12.091, 1.252], [8.984, 1.991, 12.051], [1.424, 5.378, 13.784], [4.937, 9.746, 8.702], [11.521, 1.519, 9.912], [9.818, 13.511, 3.706], [13.257, 10.825, 8.383], [3.754, 9.431, 3.929], [2.22, 2.765, 5.252]], "Sb": [[9.078, 5.716, 14.139], [1.424, 0.469, 1.727], [6.876, 6.722, 3.361], [1.942, 2.427, 13.809], [5.725, 12.008, 12.022], [2.341, 10.672, 11.677]], "Se": [[6.142, 9.565, 4.031], [1.065, 12.04, 7.864], [4.846, 5.038, 0.487], [13.045, 5.25, 13.653], [2.727, 8.127, 5.646], [13.129, 1.021, 6.863], [4.373, 6.989, 11.258], [13.558, 8.78, 7.213], [8.109, 10.962, 7.064], [11.763, 8.807, 0.539], [7.689, 4.833, 12.101], [4.374, 11.394, 7.114], [4.415, 10.076, 13.097], [14.152, 13.603, 12.123], [9.04, 11.374, 13.267], [8.285, 4.43, 2.198], [13.322, 12.191, 4.527], [5.01, 1.794, 2.63], [12.988, 10.622, 10.757], [5.973, 12.228, 1.272], [0.182, 5.892, 5.816], [6.106, 13.482, 4.76], [9.958, 1.907, 8.077], [9.798, 8.487, 8.001], [8.841, 0.325, 1.548], [12.114, 2.065, 0.124], [10.896, 3.519, 5.132], [2.743, 9.232, 9.534], [6.093, 7.847, 7.809], [0.221, 2.641, 3.755], [1.338, 5.525, 2.077], [3.487, 13.014, 10.742], [8.962, 7.018, 4.828], [11.386, 12.108, 7.611], [0.097, 9.024, 3.22], [5.412, 5.24, 4.923], [5.953, 1.371, 13.331], [10.419, 14.012, 11.245], [7.807, 2.435, 5.332], [3.777, 8.381, 1.806], [7.873, 7.986, 0.421], [11.724, 5.31, 8.363], [12.126, 5.874, 2.751], [1.104, 8.259, 13.543], [9.323, 11.167, 3.183], [7.049, 4.222, 8.676], [3.471, 4.923, 7.706], [3.946, 3.429, 11.196], [1.485, 1.688, 9.463], [2.942, 11.605, 3.875], [0.764, 5.792, 10.043], [2.5, 0.281, 5.397], [10.825, 3.527, 11.186], [2.81, 12.872, 0.35], [12.064, 12.603, 1.141], [6.666, 10.521, 10.147], [9.76, 8.305, 11.351], [6.598, 0.576, 8.751]]}}, "structure_relaxed_by_dft": {"cubic_cell_side_angstrom": 14.168, "positions_angstrom": {"Ge": [[12.945, 4.488, 4.521], [12.957, 7.625, 13.109], [12.294, 14.121, 3.016], [3.195, 5.421, 10.0], [10.403, 10.056, 6.166], [0.449, 13.563, 6.056], [5.295, 5.103, 12.372], [6.334, 11.256, 5.622], [4.459, 6.713, 6.408], [10.01, 5.359, 3.77], [8.703, 13.705, 7.889], [2.567, 0.413, 12.319], [4.273, 2.783, 0.575], [9.749, 12.088, 9.602], [13.106, 3.153, 12.159], [0.821, 11.481, 2.602], [14.092, 4.791, 8.028], [13.498, 0.015, 0.077], [11.956, 7.609, 8.557], [6.273, 0.467, 1.308], [5.846, 2.447, 7.201], [1.357, 7.947, 1.796], [9.595, 9.055, 13.532], [8.049, 2.209, 9.706], [12.104, 8.435, 10.9], [13.772, 0.171, 9.509], [0.81, 2.561, 7.379], [8.254, 0.105, 5.488], [8.221, 12.068, 1.284], [9.001, 1.848, 12.105], [1.417, 5.306, 13.987], [5.058, 9.613, 8.628], [11.544, 1.488, 9.958], [9.86, 13.534, 3.672], [13.286, 10.813, 8.398], [3.721, 9.471, 3.889], [2.139, 2.853, 5.234]], "Sb": [[9.045, 5.706, 14.109], [1.399, 0.341, 1.744], [6.746, 6.71, 3.229], [1.724, 2.558, 14.105], [5.79, 11.936, 11.762], [2.438, 10.621, 11.458]], "Se": [[6.116, 9.565, 3.902], [1.089, 12.036, 7.827], [4.812, 5.136, 0.537], [12.996, 5.277, 13.685], [2.741, 8.131, 5.615], [13.092, 1.062, 6.881], [4.458, 7.029, 11.239], [13.603, 8.737, 7.273], [8.157, 10.881, 7.008], [11.546, 8.66, 0.626], [7.672, 4.711, 12.144], [4.532, 11.361, 7.127], [4.426, 10.149, 13.048], [0.231, 13.595, 12.078], [8.927, 11.327, 13.288], [8.23, 4.504, 2.228], [13.303, 12.26, 4.49], [5.004, 1.894, 2.699], [12.956, 10.673, 10.779], [5.846, 12.299, 1.2], [0.213, 5.883, 5.877], [6.164, 13.432, 4.727], [9.94, 1.798, 8.13], [9.849, 8.424, 7.956], [8.769, 0.299, 1.513], [12.158, 1.983, 14.128], [10.787, 3.638, 5.202], [2.879, 9.012, 9.387], [6.186, 7.765, 7.606], [0.092, 2.679, 3.785], [1.216, 5.664, 2.255], [3.665, 12.674, 10.391], [8.804, 7.152, 4.747], [11.428, 12.118, 7.613], [0.079, 9.174, 3.295], [5.373, 5.175, 4.839], [5.855, 1.514, 13.384], [10.487, 13.893, 11.266], [7.698, 2.386, 5.434], [3.678, 8.469, 1.751], [7.694, 7.905, 0.257], [11.807, 5.263, 8.517], [12.089, 5.983, 2.851], [0.949, 8.514, 13.614], [9.318, 11.165, 3.155], [6.98, 4.071, 8.778], [3.491, 4.896, 7.678], [3.967, 3.479, 11.216], [1.571, 1.643, 9.432], [2.939, 11.657, 3.971], [0.834, 5.787, 10.064], [2.49, 0.382, 5.414], [10.71, 3.497, 11.2], [2.946, 13.128, 0.188], [12.042, 12.574, 1.08], [6.8, 10.175, 10.141], [9.742, 8.315, 11.31], [6.591, 0.389, 8.817]]}}, "run_times": ["melt and quench on a learned NEP in LAMMPS, and an anneal on PET-MAD-S 1.6, 6 runs (99 to 101 atoms): 696 to 2,013 s each on 4 vCPUs (AMD EPYC, Intel Xeon).", "r²SCAN+rVV10 relaxation in VASP, 6 runs (99 to 101 atoms): 324 to 1,508 s each on 16 vCPUs (AMD EPYC, Intel Xeon).", "r²SCAN response to a field in VASP, 4 runs (99 to 101 atoms): 1,054 to 2,129 s each on 16 vCPUs (AMD EPYC, Intel Xeon).", "r²SCAN+rVV10 force constants in VASP, 4 runs (99 to 101 atoms): 508 to 758 s each on 16 vCPUs (AMD EPYC).", "r²SCAN+rVV10 elastic constants in VASP, 6 runs (99 to 101 atoms): 630 to 1,256 s each on 16 vCPUs (AMD EPYC, Intel Xeon).", "HSE06 levels in VASP, 4 runs (99 to 101 atoms): 144 to 219 s each on 16 vCPUs (AMD EPYC, Intel Xeon).", "r²SCAN optical spectrum in VASP, 4 runs (99 to 101 atoms): 339 to 449 s each on 16 vCPUs (AMD EPYC, Intel Xeon)."]}